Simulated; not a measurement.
{"formula": "HfN", "space_group": "Fm-3m", "property": "the elastic constants, and the bulk, shear and Young's moduli", "method": {"name": "small strains, starting from the crystal as relaxed in optB86b-vdW", "program": "VASP 6.6.1", "run_in": "optB86b-vdW", "as_run": ["VASP strained the relaxed crystal, in optB86b-vdW."], "in_general": "The cell is strained slightly along each independent direction, its atoms are relaxed, and the elastic constants are read from the stresses, in the ground state's own method and magnetic order. The moduli are Hill's means for a dense polycrystal at 0 K. They say how a perfect crystal gives at first, and nothing of when it yields or breaks. Our DFT code, VASP or ABINIT gives the forces and stresses, and our own scripts fit the constants to them. Outside our DFT code they also relax the atoms, and they correct VASP's stress for its cutoff."}, "notes": ["VASP strained the relaxed crystal, in optB86b-vdW."], "values": {"bulk_modulus_in_GPa": 285, "shear_modulus_in_GPa": 160, "Young's_modulus_in_GPa": 404}, "structure": {"cell": {"a": 4.525}, "sites": [["Hf", "4a", 0, 0, 0], ["N", "4b", 0.5, 0.5, 0.5]], "relaxed_in": "optB86b-vdW", "starting_structure": "a measured one from the Crystallography Open Database"}, "notes_on_the_results": {"notes": ["Elastic constants in GPa (atoms relaxed under strains of about 2%): C₁₁ = 626, C₁₂ = 114, C₄₄ = 115.", "A polycrystal, by Hill's mean: bulk modulus 285 GPa, shear modulus 160 GPa, Young's modulus 404 GPa, Poisson's ratio 0.26."]}, "run_times": {"this_calculation": ["The learned potential PET-OMat, finite-difference Hessian to precondition DFT's relaxation, 2 runs (2 atoms): 1 s each on 4 vCPUs (AMD EPYC).", "VASP, optB86b-vdW relaxation in a fixed cell for the elastic constants, 2 runs (2 atoms, 26×26×26 k-mesh, 1 step): 86 s to 1.8 min each on 16 vCPUs (AMD EPYC).", "Together these used 51 vCPU-minutes."]}}